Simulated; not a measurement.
{"formula": "BaSn2O3", "space_group": "C2", "property": "band gap", "method": {"name": "HSE06, without phonons or spin–orbit coupling, but for the values that name the coupling", "program": "dft", "known_error": "In our tests on 31 oxides and halides of Zn, Cd, Ga, In, Ge, Sn or Sb, HSE06's gap was nearly always narrower than the measured one, by 0.55 eV on average."}, "notes": ["HSE06's band edges were sought on its k-mesh, at points where the ground state's bands lie at or near their edges, and where its own levels pointed to a narrower gap. So a place that symmetry doesn't fix is usually taken from those bands, and is only rough.", "The change that spin–orbit coupling makes to the gap is from HSE06 made self-consistent with it.", "Coordinates of k are in the reciprocal axes of the conventional cell."], "caution": "The crystal's structure or ground state is in some doubt; see the notes after the results.", "values": {"band_gap_eV": 2.44, "gap_type": "indirect", "valence_top_at": "near k = (0.33, 0.01, −0.06)", "conduction_bottom_at": "near k = (0.74, 0.39, −0.02)", "least_direct_gap_eV": 2.66, "least_direct_gap_at": "near k = (0.6, 0.37, −0.05)", "band_gap_with_spin_orbit_eV": 2.42, "least_direct_gap_with_spin_orbit_eV": 2.63}, "structure": {"cell": {"a": 10.731, "b": 5.851, "c": 8.148, "beta": 92.01}, "sites": [["Ba", "2a", 0, 0, 0], ["Ba", "2b", 0, -0.0066, 0.5], ["Sn", "4c", 0.1772, 0.5013, 0.7225], ["Sn", "4c", 0.1781, 0.4699, 0.1982], ["O", "4c", 0.1396, 0.8496, 0.7587], ["O", "4c", 0.1401, 0.1289, 0.2627], ["O", "4c", 0.163, 0.3767, 0.9549]], "relaxed_in": "r²SCAN", "starting_structure": "a calculated one from the Open Quantum Materials Database"}, "ground_state": {"method": "r²SCAN", "program": "dft", "energy_above_hull_meV_per_atom": 92, "band_gap_eV": 2.05, "band_gap_with_spin_orbit_eV": 2.02, "magnetic_order": "none"}, "notes_on_the_results": {"notes": ["The remaining notes are on the crystal's structure and ground state.", "Another structure of this formula, one from OQMD in space group C2/c, lies 8 meV per atom below the crystal."]}, "run_times": {"this_property": ["HSE06 single point with band energies, 2 runs (12 atoms): 22 s (18 k-points, bands at 3 k-points) and 38 s (36 k-points, bands at 6 k-points) on 16 vCPUs (AMD EPYC).", "HSE06+SOC single point with band energies (12 atoms, 18 k-points, bands at 3 k-points): 1.8 min on 16 vCPUs (AMD EPYC).", "Together these used 45 vCPU-minutes."]}}